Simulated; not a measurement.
{"property": "adsorption energy", "adsorbate": "H2S", "adsorbate_name": "hydrogen sulfide", "adsorbate_formula": "H2S", "surface": "bare rutile SnO₂(110)", "series": ["Adsorption of the hydrides of Si, P, S and Cl on bare rutile SnO₂(110), changing the element", "Adsorption of H2S on bare oxides, changing the oxide", "Adsorption of H2S on the bare (110) faces of rutile oxides, changing the metal", "Adsorption of H2S on rutile SnO₂(110), changing how the surface is ended"], "definition": "The energy of the slab with one adsorbate, less those of the relaxed clean slab and the free adsorbate, so that a negative one means binding. It has no zero-point, thermal or spin–orbit term.", "method": "Plane-wave PAW DFT, with a dipole correction and Gaussian smearing of 0.01 eV, extrapolated to none. r²SCAN+rVV10 relaxed the slabs at a cutoff of 570 eV with the Γ point. rev-vdW-DF2, RPBE-D3, HSE06-D3 and ωB97M-V are self-consistent single points on those structures, at 510 eV (570 for ωB97M-V). D3 is the dftd3 library's, with zero damping for RPBE and Becke–Johnson damping for HSE06. The free adsorbate is in a box, at Γ. The DFT code's cutoffs are the middle of a smooth edge, and its single points have its search for lower electronic states. The slab's runs have no spin, and that with the adsorbate was tested for a magnetic state.", "slab": "The slab was cut from the bulk crystal, with 4 trilayers, of which the lowest 2 are held. Its back is bare and relaxed. Its cell has 96 O and 48 Sn, and one adsorbate on one side, which is 0.78 per nm².", "search": "The learned potential PET-MAD with D3 proposed poses from 80 starts and 24 further moves, and a second search proposed other sites for a product. DFT took a few steps in 16 trials, and went on to relax 10. The search was for the whole molecule, and didn't look for its reactions, whose products may lie much lower. Starts were put in contact, so a barrier may lie between the gas and a structure here.", "known_errors": "Against 25 measured energies of small molecules on bare MgO, TiO₂ and ZnO, r²SCAN+rVV10 passed our check. It missed them by 0.12 eV on average (20% of their mean), always binding too strongly, and changes between like cases by 0.08 eV (23%). The other methods' errors in the energies were 9% in rev-vdW-DF2, 17% in RPBE-D3, 24% in HSE06-D3 and 19% in ωB97M-V. None of those adsorbates split or took the slab's atoms, so this case counts as unchecked. In 76 adsorptions of molecules on silicon and, less often, its oxide and nitride, mostly weak ones, the mean differences from our values corrected to CCSD(T) were 8% (0.05 eV) for r²SCAN+rVV10, 10% for rev-vdW-DF2, 12% for ωB97M-V, 15% for RPBE-D3 and 17% for HSE06-D3. In 70 random cases, two searches that were at least as thorough as this one differed by over 0.05 eV in five (by up to 1.2 eV, or about 50%), and in a sixth only one of them found a minimum with the molecule whole. So a lower structure is missed in a few per cent or more. In 25 cases, 1.3 to 2 times the area moved the energy by 0.02 eV on average (1%), and 0.19 at most. In 27 cases on nine crystalline faces, a slab half as thick again moved it by 0.01 eV on average (1%) and 0.08 at most, but on rutile TiO₂(110) the thickness moved it by up to 0.3 eV (12%).", "notes": ["Binding on this face changes with the number of layers. On the bare slab, split water is bound about 0.1 eV (6%) more weakly than with five or six."], "outcome": "No start stayed whole when DFT relaxed it, even one that began with no bond to the surface, so there is no value for the whole adsorbate. The rest is for the lowest product of those starts or of the same at other sites, which needn't be the lowest that there is.", "energy_of_that_product_eV": {"r²SCAN+rVV10": -2.13, "rev-vdW-DF2": -1.84, "RPBE-D3": -1.74, "HSE06-D3": -2.25, "ωB97M-V": -2.2}, "agreement": "The 5 functionals agree on the sign. They span 0.51 eV, or 24% of r²SCAN+rVV10's value.", "in_r²SCAN+rVV10": {"geometry": {"about": "A bond here is a distance within 0.4 Å of the sum of two covalent radii, or 0.3 Å with H.", "binding": "It is split into SH (bonded to the surface's Sn) and H (bonded to the surface's O). Within the adsorbate 1 S–H bond opened.", "bonds_to_the_surface": {"adsorbate H (which had bonds to 1 S) to surface O (which had bonds to 2 Sn)": {"ang": [0.98], "bond_index_ICOBI": [0.73]}, "adsorbate S (which had bonds to 2 H) to surface Sn (which had bonds to 5 O)": {"ang": [2.46], "bond_index_ICOBI": [0.76]}}, "hydrogen_bonds_ang": [{"surface O–H···S": 2.34}], "height_of_its_lowest_S_over_the_outermost_O_ang": 1.1, "its_most_changed_bonds_free_and_adsorbed_ang": {"S–H": [[1.341, 1.344]]}, "largest_move_in_the_slab_but_for_H_ang": {"Sn": 0.23}, "shortest_distance_to_its_periodic_images_ang": 9.49}, "rVV10's_term_within_the_whole_eV": -0.22, "bader_charges_e": {"net_on_the_adsorbate's_atoms": 0.18, "at_its_closest_bonds_before_and_after": {"adsorbate H (which had bonds to 1 S)": [-0.03, 0.61], "surface O (which had bonds to 2 Sn)": [-1.22, -1.27], "adsorbate S (which had bonds to 2 H)": [0.06, -0.43], "surface Sn (which had bonds to 5 O)": [2.53, 2.42]}}, "dipole_of_the_free_adsorbate_debye": 1.01, "shift_of_the_vacuum_level_on_adsorption_eV": -0.2, "structure": {"about": "In Å, from the slab's nearest atom, with z along the outward normal.", "cell_ang": [[11.709, 0.0, 0.0], [4.018, 10.997, 0.0], [0.0, 0.0, 30.0]], "adsorbate": ["S 1.90 -2.38 1.09", "H 1.33 -3.56 1.40", "H 0.42 -0.63 0.63"], "nearest_atoms_of_the_slab": ["O 0.00 0.00 0.00", "Sn 1.92 -2.73 -1.34", "Sn -1.38 -0.94 -1.29", "Sn 1.36 0.98 -1.29", "O -0.19 -2.61 -1.44", "O 2.53 -0.71 -1.42", "O 1.26 -4.70 -1.33", "O 4.00 -2.80 -1.42", "O -0.05 0.08 -2.58", "O -2.62 -1.80 -0.03", "O 2.59 1.86 -0.02", "O 3.81 -5.44 -0.02", "Sn -0.73 -4.56 -1.60", "O -2.50 0.84 -1.28", "O 0.08 2.64 -1.27"]}}, "orbital_levels_from_the_vacuum_eV": {"about": "A thin slab's edges differ from a thick crystal's, and may be those of either face. An empty level within 1.2 eV of the vacuum is left out.", "r²SCAN+rVV10": {"clean_slab_over_the_whole_zone": {"highest_filled": -7.83, "lowest_empty": -6.4}, "free_adsorbate": {"highest_filled": -6.54}, "with_the_adsorbate_on_the_mesh": {"highest_filled": -7.16, "lowest_empty": -6.17, "shares_of_those_on_the_adsorbate": [0.84, 0.01]}}, "HSE06": {"clean_slab_over_the_whole_zone": {"highest_filled": -8.64, "lowest_empty": -6.22}, "free_adsorbate": {"highest_filled": -7.17}, "with_the_adsorbate_on_the_mesh": {"highest_filled": -7.71, "lowest_empty": -5.98, "shares_of_those_on_the_adsorbate": [0.87, 0.01]}}}, "runs_below": "They are those on the slab with its adsorbate, and any that ran out of memory. The references' had like inputs, and are left out with their warnings. The first steps were stopped after six on purpose, which the DFT code can call a failure.", "run_times": ["search for poses with the learned potential PET-MAD-S 1.6.0 and D3 (147 atoms): 799 s on 16 vCPUs (Intel Xeon).", "r²SCAN+rVV10 first steps from several poses in the DFT code, 5 runs (147 atoms): 153 to 543 s each on 8 vCPUs (AMD EPYC).", "r²SCAN+rVV10 relaxation, 10 runs (147 atoms): 112 to 421 s each on 8 vCPUs (AMD EPYC).", "relaxations with a learned potential, and not DFT (147 atoms): 42 s on one shared H100.", "r²SCAN+rVV10 single point (147 atoms): 350 s on 8 vCPUs (AMD EPYC).", "rev-vdW-DF2 and RPBE single points (147 atoms): 78 s on 8 vCPUs (AMD EPYC).", "HSE06 single point (147 atoms): 17 s on one H200.", "ωB97M-V single point (147 atoms): 32 s on one H200."]}